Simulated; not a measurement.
{"formula": "Ba6MgAg3", "space_group": "P2_1/m", "property": "Bader charges", "method": {"name": "r²SCAN, with Bader's analysis of the density", "program": "our DFT code", "known_error": "In our tests on over 100 crystals, our DFT code's and VASP's mean charges of an element differed by 0.01 e in the median, and by about 0.3 e at most, in perchlorates, where our DFT code's match a calculation with all the electrons."}, "notes": ["Sites are numbered by element in the order of the structure's list, and are given only where an element's atoms differ by 0.05 e or more.", "A Bader charge is not an oxidation state: in a salt it's usually smaller, and in an alloy it also counts how the atoms share the space.", "Our own script averages the atoms' charges, and gives any maximum of the density on a bond between two like atoms of a non-metal or metalloid to those atoms.", "Electrons between the atoms, as in an electride, count as an atom's unless the density has a maximum there.", "The remaining notes are on the crystal's structure and ground state.", "r²SCAN can give a metal moments that are too large, or that the real one lacks, and can choose the wrong order."], "caution": "The crystal's structure or ground state is in some doubt; see the notes after the results.", "structure": {"cell": {"a": 13.143, "b": 4.844, "c": 15.335, "beta": 111.96}, "sites": [["Ba", "2e", 0.0136, 0.25, 0.39], ["Ba", "2e", 0.061, 0.25, 0.9054], ["Ba", "2e", 0.3825, 0.25, 0.5634], ["Ba", "2e", 0.6616, 0.25, 0.9137], ["Ba", "2e", 0.665, 0.25, 0.1996], ["Ba", "2e", 0.7655, 0.25, 0.6874], ["Mg", "2e", 0.4183, 0.25, 0.2813], ["Ag", "2e", 0.1716, 0.25, 0.1489], ["Ag", "2e", 0.4378, 0.25, 0.978], ["Ag", "2e", 0.8096, 0.25, 0.4714]], "relaxed_in": "r²SCAN", "starting_structure": "a calculated one from the Alexandria database"}, "values": {"mean_charges_e": {"Ba": 0.87, "Mg": -0.86, "Ag": -1.44}, "charges_of_unlike_sites_e": {"Ba1": 0.84, "Ba2": 0.82, "Ba3": 0.93, "Ba4": 1.0, "Ba5": 0.84, "Ba6": 0.76, "Ag1": -1.69, "Ag2": -1.06, "Ag3": -1.58}, "mean_basin_volumes_Å3": {"Ba": 43.0, "Mg": 49.4, "Ag": 48.4}}, "ground_state": {"method": "r²SCAN", "program": "our DFT code", "energy_above_hull_meV_per_atom": 61, "magnetic_order": "ferromagnetic", "kind_of_order_is_decided_in_this_method": false}, "notes_on_the_results": {"notes": ["The remaining notes are on the crystal's structure and ground state.", "The magnetic order is undecided, since a rougher run with opposed spins, which are slight within the atomic spheres, ended near or below parallel spins and wasn't followed up."]}, "run_times": {"this_property": ["Our DFT code, r²SCAN single point with Bader charges, with its SCF unconverged (20 atoms, 100 k-points, spin-polarised): 6.3 min on 16 vCPUs (AMD EPYC).", "Our DFT code, r²SCAN single point with Bader charges (20 atoms, 100 k-points, spin-polarised): 26 min on 32 vCPUs (Intel Xeon).", "Together these used 16 vCPU-hours."]}}